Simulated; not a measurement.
{"formula": "In2Si2O7", "space_group": "C2/m", "property": "core-level shift in X-ray photoemission", "of": {"line": "In 3d", "reference": "indium, in space group 139"}, "method": {"name": "r²SCAN without spin–orbit coupling, with a core electron taken out of one atom in a supercell of 55 atoms, and the valence electrons relaxed (ΔSCF). Our own script subtracts the reference crystal's result", "program": "VASP 6.6.1, with our DFT code and pydefect 0.10.1 for a charged supercell's images", "known_error": "In our tests on 16 lines of oxides with a gap, 11 shifts were 0.4 to 1.5 eV above the measured ones, by 1.1 on average, and the others, which were Ti's and those of the narrow-gap Bi₂O₂Se, were up to 0.8 below them."}, "notes": ["The hole leaves the supercell charged. The screening part includes a correction of +0.74 eV for its periodic images, with the electrons' permittivity of 3.1 to 3.4 that our DFT code gives in r²SCAN.", "Counted from the valence band's top, as the known error's measurements of such crystals are too, a shift tells as much of that top as of the atom's charge. Counted from the Fermi level, as most spectra are, the line would lie higher by up to that top's real distance from the conduction band. The top is r²SCAN's, whose error differs between kinds of state, so a small shift between two crystals with unlike tops may be the functional's.", "A positive shift is a higher binding energy than the reference's. The initial-state part is from the level's depth in the ground state, and the screening part is positive where the hole is screened less well than in the reference. Satellites, vibrations and surfaces are left out.", "The level's depth is from the crystal's own cell, and the screening part from two runs of the supercell with the same settings, with the hole and without. There the hole's atom is a species of its own, and the others may have softer PAW files.", "The reference was calculated at its measured structure.", "The remaining notes are on the crystal's structure and ground state.", "The gap in r²SCAN is typically 20 to 30% too narrow, by our tests."], "values": {"binding_energy_from_the_valence_band_top_eV": 442.78, "binding_energy_shift_eV": -1.12, "initial_state_part_eV": -3.2, "screening_part_eV": 2.08, "counted_from": "the valence band's top", "reference_counted_from": "the Fermi level"}, "structure": {"cell": {"a": 6.65, "b": 8.634, "c": 4.711, "beta": 102.82}, "sites": [["In", "4g", 0, 0.3078, 0], ["Si", "4i", 0.2201, 0, 0.4101], ["O", "2c", 0, 0, 0.5], ["O", "4i", 0.3897, 0, 0.7171], ["O", "8j", 0.2348, 0.1557, 0.2186]], "relaxed_in": "r²SCAN", "starting_structure": "a measured one from the Crystallography Open Database"}, "ground_state": {"method": "r²SCAN", "program": "our DFT code", "energy_above_hull_meV_per_atom": 0, "magnetic_order": "none"}, "run_times": {"this_property": ["Our DFT code, r²SCAN DFPT permittivity and Born charges with their ground state (11 atoms, 80 k-points, 80-point k-mesh for the density and further k-points of its own for the field's response): 10 s on 16 vCPUs (Intel Xeon).", "pydefect, image-charge correction: 1 s on 4 vCPUs (AMD EPYC).", "Its runs, timed or not, include those on its reference."]}}